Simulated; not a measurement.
{"formula": "Rb3ScNb2O8", "space_group": "P-3m1", "property": "band gap", "method": {"name": "HSE06, without phonons or spin–orbit coupling, but for the values that name the coupling", "program": "dft"}, "notes": ["HSE06's band edges were sought on its k-mesh, at points where the ground state's bands lie at or near their edges, and where its own levels pointed to a narrower gap. So a place that symmetry doesn't fix is usually taken from those bands, and is only rough.", "Coordinates of k are in the reciprocal axes of the conventional cell."], "values": {"band_gap_eV": 5.61, "gap_type": "indirect", "valence_top_at": "M", "conduction_bottom_at": "Γ", "least_direct_gap_eV": 5.76, "least_direct_gap_at": "near k = (0.03, 0, 0.06)", "band_gap_with_spin_orbit_eV": 5.59}, "structure": {"cell": {"a": 6.034, "c": 7.834}, "sites": [["Rb", "1a", 0, 0, 0], ["Rb", "2d", "1/3", "2/3", 0.3111], ["Sc", "1b", 0, 0, 0.5], ["Nb", "2d", "1/3", "2/3", 0.742], ["O", "2d", "1/3", "2/3", 0.9703], ["O", "6i", 0.1652, 0.8348, 0.6591]], "relaxed_in": "r²SCAN", "starting_structure": "a calculated one, made by putting other elements into a structure from the Materials Project or the Crystallography Open Database and relaxing it with the learned potential PET-OMat"}, "ground_state": {"method": "r²SCAN", "program": "dft", "energy_above_hull_meV_per_atom": 18, "band_gap_eV": 4.48, "magnetic_order": "none"}, "notes_on_the_results": {"notes": ["The gap with spin–orbit coupling is HSE06's, less the 0.02 eV that the coupling takes from the gap in r²SCAN on this structure."], "on_the_method": {"known_error": "In our tests on 35 oxides of early transition metals to which it gave over 4 eV, HSE06's gap was always wider than the measured one, mostly an edge of absorption, by 1.0 eV on average."}}, "run_times": {"this_property": ["HSE06 single point with band energies (14 atoms, 18 k-points, bands at 3 k-points): 18 s on 16 vCPUs (Intel Xeon).", "r²SCAN+SOC single point with band energies (14 atoms, 36 k-points, with a search for the band edges over many further k-points): 5 s on 16 vCPUs (AMD EPYC).", "Together these used 6.1 vCPU-minutes.", "Of these, the runs added for a study of the band edges with spin–orbit coupling (methods run: r²SCAN+SOC) used 80 vCPU-seconds.", "A calculation may also rest on runs that weren't added for it."]}}